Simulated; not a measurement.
{"formula": "CsSrBiBr6", "space_group": "P312", "property": "Bader charges", "method": {"name": "r²SCAN+rVV10, with Bader's analysis of the density", "program": "our DFT code", "known_error": "In our tests on over 100 crystals, our DFT code's and VASP's mean charges of an element differed by 0.01 e in the median, and by about 0.3 e at most, in perchlorates, where our DFT code's match a calculation with all the electrons."}, "notes": ["A Bader charge is not an oxidation state: in a salt it's usually smaller, and in an alloy it also counts how the atoms share the space.", "Our own script averages the atoms' charges, and gives any maximum of the density on a bond between two like atoms of a non-metal or metalloid to those atoms.", "The values leave out spin–orbit coupling.", "The remaining notes are on the crystal's structure and ground state.", "Without spin–orbit coupling, the gap in r²SCAN+rVV10 of a compound of Pb, Bi or Po can be far wider than the real one, as it is in PbTe and Bi₂Te₃.", "With spin–orbit coupling a gap in r²SCAN+rVV10 is usually too narrow, so it needn't be nearer the real one than the gap without."], "values": {"mean_charges_e": {"Cs": 0.87, "Sr": 1.59, "Bi": 1.55, "Br": -0.67}, "mean_basin_volumes_Å3": {"Cs": 40.7, "Sr": 19.7, "Bi": 22.1, "Br": 44.9}}, "structure": {"cell": {"a": 7.73, "c": 7.378}, "sites": [["Cs", "1a", 0, 0, 0], ["Sr", "1d", "1/3", "2/3", 0.5], ["Bi", "1f", "2/3", "1/3", 0.5], ["Br", "6l", 0.3896, 0.0161, 0.7309]], "relaxed_in": "r²SCAN+rVV10", "starting_structure": "a calculated one from the Alexandria database"}, "ground_state": {"method": "r²SCAN+rVV10", "program": "our DFT code", "energy_above_hull_meV_per_atom": 56, "magnetic_order": "none"}, "notes_on_the_results": {"notes": ["The basins leave out 8% of the cell, where the density is under 0.001 electrons per bohr³."]}, "run_times": {"this_property": ["Our DFT code, r²SCAN+rVV10 single point with Bader charges (9 atoms, 5×5×5 k-mesh): 32 s on 4 vCPUs (Intel Xeon)."]}}